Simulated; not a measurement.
{"formula": "LuAg5F8", "space_group": "I-4", "property": "refractive index and optical absorption", "method": {"name": "r²SCAN by independent particles, moved to HSE06's gap, without excitons, local fields, phonons or spin–orbit coupling", "program": "dft", "known_error": "In our tests on 54 crystals with direct gaps over 1.2 eV, it missed the refractive index measured below the gap by 3% on average, while Abbe numbers were about a quarter too high, and absorption near the edge was often only half the measured."}, "notes": ["r²SCAN puts lutetium's filled 4f level too high, so it may form the valence top here or mix into it, where a real crystal's doesn't.", "The onsets share the error of HSE06's gap. In our tests on 80 compounds of Cu or Ag, HSE06 missed the measured gap by 0.35 eV on average, and was usually too narrow.", "The remaining notes are on the crystal's structure and ground state.", "r²SCAN puts Cu's and Ag's filled d levels too high, so such a compound's gap is typically 1 to 2 eV too narrow, and can close."], "caution": "Some of these results are doubtful; see the notes after them.", "structure": {"cell": {"a": 7.179, "c": 7.266}, "sites": [["Ag", "2a", 0, 0, 0], ["Ag", "8g", 0.0917, 0.2511, 0.6674], ["Lu", "2c", 0, 0.5, 0.25], ["F", "8g", 0.0496, 0.3256, 0.9953], ["F", "8g", 0.0705, 0.2132, 0.3347]], "relaxed_in": "r²SCAN", "starting_structure": "a guess, made by putting other elements into another crystal's structure, and relaxing or resizing it with learned potentials"}, "values": {"refractive_index_at_long_wavelengths": 1.8, "electronic_permittivity": 3.25, "refractive_index_at_589_nm": 1.84, "refractive_index_at_589_nm_by_polarisation": {"across c": 1.85, "along c": 1.84}, "birefringence_at_long_wavelengths": 0.005, "birefringence_at_589_nm": 0.01, "abbe_number": null, "onset_of_direct_absorption_at_1_per_μm_eV": 3.21, "onset_above_band_gap_eV": 0.74, "onset_of_direct_absorption_at_10_per_μm_eV": 4.98, "direct_absorption_at_589_nm_per_μm": 0, "efficiency_of_an_ideal_solar_cell_0.5_μm_thick_by_direct_absorption_percent": 3.5}, "ground_state": {"method": "r²SCAN", "program": "dft", "energy_above_hull_meV_per_atom": 11, "magnetic_order": "none"}, "notes_on_the_results": {"notes": ["Every transition is moved up by 1.40 eV, which makes the least direct gap 2.63 eV, as in HSE06. The band gap in HSE06 is 2.48 eV, and without phonons nothing is absorbed between the two.", "The transition across r²SCAN's least direct gap, at Γ, is forbidden or nearly so: its Kane energy 2|p|²/m is under 0.01 eV. The first transition at that point whose mean Kane energy is 1 eV or more lies 2.92 eV higher.", "Direct absorption that is under 1 per μm, but can still matter in a thick piece, begins at the least direct gap of 2.63 eV.", "Some polarisation reaches 1 per μm at 3.11 eV, and at 3.49 eV all of them do, a spread of 0.38 eV. By axis, it is first reached at 3.11 eV across c and 3.49 eV along c.", "Up to 10 eV, the mean ε₂, smoothed by 0.1 eV, has a peak of 1.8 at 6.9 eV.", "The mean index rises by 0.0344 from 656 to 486 nm, for an Abbe number of 24.5, which doesn't count, since the crystal absorbs at or near those wavelengths.", "Sunlight (AM1.5G) offers 6.5 mA/cm² above the band gap of 2.48 eV, of which a film 500 nm thick on a mirror, with no reflection at its front, absorbs 1.8 by direct transitions. With only the radiative loss of a perfect absorber with that gap, a film's efficiency would be 3.5%. That is as uncertain as the absorption near the edge.", "The shift exceeds the gap that it corrects, so the strength of the absorption near the edge is uncertain."]}, "run_times": {"this_property": ["HSE06 single point with band energies (14 atoms, 108 k-points, bands at 2 k-points): 90 s on 16 vCPUs (Intel Xeon).", "r²SCAN single point with independent-particle optics (14 atoms, 96 k-points, 48-point k-mesh for the optics, 135 bands, k·p interpolation between the k-points): 64 s on 4 vCPUs (Intel Xeon).", "r²SCAN single point with independent-particle optics (14 atoms, 96 k-points, 1 k-point for the optics, 24 empty bands): 31 s on 4 vCPUs (Intel Xeon).", "Together these used 30 vCPU-minutes."]}}